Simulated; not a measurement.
{"formula": "Y2ZrIn3", "space_group": "P4/mmm", "property": "magnetic ground state among collinear orders", "method": {"name": "r²SCAN", "program": "dft", "known_error": "On metals with no moment on V to Ni or in an f shell in our tests, it told rightly whether a magnet has a net moment or is an antiferromagnet in 4 of 7, gave moments to 7 of 18 that have no magnetic order, and made weak magnets' moments several times too large. Its competing phases and elements may have used any of our builds. Put on one zero, their energies agreed within 0.13 meV per atom in nine of ten, but about one magnetic run in fifty ended in another state."}, "notes": ["The moments are spins alone, and a site's is that within a sphere whose radius is about 0.4 of its atom's shortest bond.", "r²SCAN can give a metal moments that are too large, or that the real one lacks, and can choose the wrong order."], "caution": "Some of these results are doubtful; see the notes after them.", "values": {"magnetic_order": "antiferromagnetic", "kind_of_order_is_decided_in_this_method": false, "net_moment_μB_per_formula_unit": 0.0, "site_moments_μB": {"Y": [0.28, -0.28]}, "list_of_orders": [{"order": "the ground state's order (spins opposed in none of the Y–Y pairs at 3.32 Å, all at 4.61 Å and all at 8.76 Å)", "energy_meV_per_magnetic_atom": -4.5}, {"order": "spins opposed in none of the Y–Y pairs at 3.32 Å, all at 4.61 Å and none at 8.76 Å", "energy_meV_per_magnetic_atom": -3.8}, {"order": "spins opposed in none of the Y–Y pairs at 3.32 Å, none at 4.61 Å and all at 8.76 Å", "energy_meV_per_magnetic_atom": -1.1}, {"order": "parallel spins", "energy_meV_per_magnetic_atom": 0}]}, "structure": {"cell": {"a": 3.324, "c": 13.37}, "sites": [["Y", "2g", 0, 0, 0.3278], ["Zr", "1a", 0, 0, 0], ["In", "1d", 0.5, 0.5, 0.5], ["In", "2h", 0.5, 0.5, 0.1566]], "relaxed_in": "r²SCAN", "starting_structure": "a calculated one from the Alexandria database"}, "ground_state": {"method": "r²SCAN", "program": "dft", "energy_above_hull_meV_per_atom": 36}, "notes_on_the_results": {"notes": ["By their coarse meshes of k-points, the list's energies can be several meV off.", "The magnetic order is undecided, since the lowest states are too close to rank with confidence. One of them has a net moment of 0.8 μB per formula unit, and the values are for another. Spins are parallel out to 3.32 Å, and opposed in all of the Y–Y pairs at 4.61 Å and in none at 4.70 Å. The spins form alternating (001) layers, 4.6 to 8.8 Å apart.", "This is the lowest state found from 14 collinear starts. The list's distances and energies, per Y, are from rougher runs with fewer k-points, on the structure relaxed from parallel spins. With the full k-points, and relaxed only where that promised a gain, this state lies 2.8 meV per Y below parallel spins. Relaxing this order promised next to no gain, so its structure is the one to which the parallel start relaxed. The list leaves out further states, from +13.7 up."]}}